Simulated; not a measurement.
{"material": "amorphous Ca₀.₆Si₀.₄O₁.₄ on monolayer WSe₂", "family": "amorphous insulators on monolayer channels", "design": {"channel": "WSe2", "host": "Ca", "guest": "Si", "share": 0.4, "nitrogen": 0}, "what": "one cell of amorphous Ca₀.₆Si₀.₄O₁.₄", "formula": "Ca28O66Si19", "method": "Quenched from the melt with the learned potential PET-MAD, which also gave the vibrations, and relaxed with its cell in r²SCAN (our DFT code). The gap with vibrations is from one snapshot, so its difference from the gap at rest is noisy. A gap is at Γ. It passes over one filled level for every 20 anions, and up to as many empty ones that are spread over fewer than ten atoms. The optical permittivity is from r²SCAN in VASP.", "check_against_measurements": {"summary": "This method failed its check, against 20 barriers for holes by photoemission on MoS₂ and WS₂ of one or more layers. A change of insulator was 1.31 eV off (root mean square), where 0.5 was allowed and predicting no change gives 1.28. The values were 1.0 eV off, and the worst, one each of TiO₂ and ZnO, 2.5 eV. Three changes of channel on silica were 0.95 eV off, against 0.57. Six conduction edges by internal photoemission were from 0.4 eV too low to 1.4 eV too high. These figures are from before hydrogen was tethered to the anions in the melt. The channel's gap, which the barrier for electrons subtracts, is unchecked, as are the density, the permittivity and the bonds.", "properties": {}}, "caveats": ["By our own rule, a cell is partly crystallised if its cations' strongest Bragg peak is over half a perfect crystal's. Glassy ones have 0.15 to 0.4 of it, and some lie between.", "The hybrid's gaps of these glasses can miss those of real films by about 2 eV either way. Silica's is 9.9 eV against a measured 8.9 (Afanas'ev and Stesmans, 2000)."], "quench_ps": 14.7, "partly_crystallised": false, "density_g_cm3": 2.603, "optical_permittivity_zz": 2.557, "gap_ev": {"r2scan": 4.166, "hse06": 5.161, "dielectric_dependent_pbe0": 7.183, "dielectric_dependent_pbe0_with_vibrations": 6.812}, "cations": {"Ca": {"anions_around": 5.893, "median_bond_angstrom": 2.378}, "Si": {"anions_around": 4.0, "median_bond_angstrom": 1.629}}, "largest_force_left_ev_angstrom": 0.021, "structure_from_learned_potential": {"lattice_angstrom": [[12.055, 0.0, 0.0], [0.0, 12.055, 0.0], [0.0, 0.0, 12.055]], "sites_fractional": [["O", 0.1504, 0.9259, 0.9844], ["O", 0.5296, 0.3201, 0.4813], ["O", 0.5121, 0.4794, 0.9691], ["Ca", 0.0805, 0.2464, 0.4682], ["O", 0.8338, 0.1851, 0.2417], ["Si", 0.8611, 0.7533, 0.0413], ["Ca", 0.1688, 0.741, 0.961], ["O", 0.4451, 0.6489, 0.3682], ["Si", 0.5439, 0.5182, 0.0919], ["Si", 0.8211, 0.1458, 0.3708], ["Si", 0.1176, 0.4981, 0.078], ["O", 0.2127, 0.3881, 0.5857], ["O", 0.946, 0.2935, 0.7976], ["O", 0.4545, 0.6463, 0.5893], ["O", 0.181, 0.32, 0.7905], ["Si", 0.4333, 0.7272, 0.4788], ["Ca", 0.4545, 0.5982, 0.8411], ["Si", 0.6387, 0.1557, 0.8696], ["O", 0.4188, 0.0048, 0.2464], ["Si", 0.4279, 0.7566, 0.0446], ["O", 0.5196, 0.8256, 0.4639], ["Ca", 0.693, 0.2834, 0.1401], ["Ca", 0.8409, 0.0074, 0.9059], ["Ca", 0.6721, 0.9317, 0.4757], ["O", 0.1416, 0.2012, 0.0078], ["O", 0.7175, 0.2044, 0.4353], ["O", 0.3217, 0.3136, 0.9569], ["O", 0.3328, 0.4675, 0.802], ["Ca", 0.4023, 0.4355, 0.5874], ["O", 0.3437, 0.1005, 0.0223], ["O", 0.5513, 0.1827, 0.2265], ["O", 0.7989, 0.0138, 0.3686], ["Ca", 0.0295, 0.4432, 0.6877], ["O", 0.0989, 0.2795, 0.278], ["O", 0.1353, 0.636, 0.5544], ["O", 0.93, 0.1503, 0.4525], ["Si", 0.8357, 0.9551, 0.6763], ["O", 0.7646, 0.2, 0.8335], ["Ca", 0.4927, 0.341, 0.8433], ["O", 0.9921, 0.3962, 0.5144], ["O", 0.7758, 0.8556, 0.0309], ["Ca", 0.7836, 0.5964, 0.7822], ["O", 0.7976, 0.8749, 0.7782], ["O", 0.8963, 0.8373, 0.2846], ["O", 0.5401, 0.49, 0.7015], ["Si", 0.839, 0.3095, 0.8798], ["Ca", 0.8293, 0.1989, 0.636], ["Ca", 0.8354, 0.5013, 0.0446], ["Ca", 0.0734, 0.154, 0.8143], ["O", 0.6216, 0.9805, 0.2296], ["O", 0.2813, 0.3743, 0.3529], ["O", 0.5374, 0.0659, 0.4256], ["Si", 0.1843, 0.7202, 0.4615], ["O", 0.3677, 0.2624, 0.6679], ["Ca", 0.6191, 0.5747, 0.3463], ["Ca", 0.5201, 0.0536, 0.059], ["O", 0.0021, 0.439, 0.095], ["O", 0.6698, 0.4848, 0.1261], ["Si", 0.8244, 0.7235, 0.2877], ["Si", 0.5783, 0.6068, 0.6423], ["O", 0.608, 0.6859, 0.7509], ["O", 0.1302, 0.6295, 0.1005], ["Si", 0.2504, 0.3992, 0.8786], ["O", 0.7298, 0.3506, 0.584], ["Ca", 0.0623, 0.7472, 0.2448], ["Ca", 0.8309, 0.4932, 0.5049], ["O", 0.6664, 0.5992, 0.5441], ["O", 0.2925, 0.2498, 0.1689], ["O", 0.9874, 0.8098, 0.0472], ["O", 0.2077, 0.4455, 0.1659], ["O", 0.3489, 0.7798, 0.1521], ["Si", 0.0476, 0.9357, 0.0701], ["O", 0.853, 0.6763, 0.1571], ["Ca", 0.2787, 0.9635, 0.1407], ["O", 0.7881, 0.4318, 0.8678], ["Si", 0.532, 0.0638, 0.2923], ["O", 0.851, 0.6638, 0.944], ["O", 0.5604, 0.1796, 0.7659], ["Si", 0.2354, 0.2815, 0.6651], ["O", 0.3056, 0.7707, 0.491], ["O", 0.3521, 0.7139, 0.9424], ["O", 0.8469, 0.2857, 0.013], ["Si", 0.2719, 0.2103, 0.036], ["Ca", 0.9886, 0.2334, 0.1243], ["O", 0.6973, 0.4116, 0.3704], ["O", 0.0921, 0.8144, 0.4362], ["Ca", 0.6453, 0.8395, 0.8802], ["O", 0.0985, 0.9314, 0.1948], ["Ca", 0.5121, 0.1578, 0.589], ["O", 0.1896, 0.6449, 0.347], ["O", 0.502, 0.8628, 0.014], ["O", 0.9085, 0.5766, 0.659], ["O", 0.9548, 0.0316, 0.054], ["O", 0.8788, 0.6409, 0.379], ["Ca", 0.4545, 0.3199, 0.2995], ["Ca", 0.8001, 0.9744, 0.1881], ["Ca", 0.5188, 0.8237, 0.2642], ["Ca", 0.9587, 0.7155, 0.5536], ["O", 0.9257, 0.0442, 0.734], ["Ca", 0.1362, 0.4856, 0.4407], ["O", 0.5952, 0.2247, 0.9773], ["O", 0.7326, 0.0308, 0.6278], ["Si", 0.2147, 0.3329, 0.2439], ["O", 0.1658, 0.4783, 0.9487], ["O", 0.1543, 0.1794, 0.6369], ["O", 0.6927, 0.7412, 0.2984], ["Si", 0.6661, 0.3272, 0.4691], ["Ca", 0.9708, 0.9543, 0.4198], ["O", 0.6524, 0.0282, 0.9112], ["O", 0.4704, 0.475, 0.1974], ["Ca", 0.3249, 0.5976, 0.2294], ["O", 0.5163, 0.6577, 0.0896], ["O", 0.8834, 0.8847, 0.5711]]}, "structure_after_r2scan": {"lattice_angstrom": [[12.434, 0.104, -0.1], [0.104, 12.09, 0.198], [-0.1, 0.198, 11.513]], "sites_fractional": [["O", 0.1316, 0.9577, 0.97], ["O", 0.5268, 0.3067, 0.488], ["O", 0.5102, 0.4968, 0.9469], ["Ca", 0.0723, 0.2422, 0.49], ["O", 0.833, 0.1883, 0.2508], ["Si", 0.8685, 0.7585, 0.0413], ["Ca", 0.1831, 0.7708, 0.957], ["O", 0.4549, 0.6583, 0.3422], ["Si", 0.5384, 0.5307, 0.0759], ["Si", 0.8199, 0.1404, 0.3828], ["Si", 0.1137, 0.5079, 0.0617], ["O", 0.2199, 0.3498, 0.5608], ["O", 0.9561, 0.2695, 0.839], ["O", 0.458, 0.6301, 0.5717], ["O", 0.1751, 0.3204, 0.7857], ["Si", 0.4407, 0.7237, 0.4632], ["Ca", 0.4384, 0.6069, 0.8038], ["Si", 0.6428, 0.1659, 0.8776], ["O", 0.4273, 0.9903, 0.2352], ["Si", 0.4169, 0.7694, 0.0232], ["O", 0.5262, 0.8196, 0.4586], ["Ca", 0.6875, 0.288, 0.1588], ["Ca", 0.837, 0.0096, 0.9129], ["Ca", 0.6654, 0.9362, 0.4717], ["O", 0.14, 0.2095, 0.0315], ["O", 0.7079, 0.1849, 0.4411], ["O", 0.3116, 0.3255, 0.9625], ["O", 0.3252, 0.4682, 0.7859], ["Ca", 0.3911, 0.4237, 0.5725], ["O", 0.3355, 0.1123, 0.0264], ["O", 0.5431, 0.1722, 0.2247], ["O", 0.8113, 0.008, 0.3802], ["Ca", 0.0015, 0.4341, 0.7353], ["O", 0.1119, 0.3118, 0.3018], ["O", 0.1561, 0.6322, 0.5611], ["O", 0.9222, 0.1537, 0.4709], ["Si", 0.8439, 0.941, 0.6843], ["O", 0.7661, 0.208, 0.8485], ["Ca", 0.4841, 0.344, 0.8386], ["O", 0.9942, 0.3929, 0.5458], ["O", 0.776, 0.8542, 0.0416], ["Ca", 0.7862, 0.6204, 0.7767], ["O", 0.7983, 0.8629, 0.7907], ["O", 0.8996, 0.833, 0.2941], ["O", 0.533, 0.4705, 0.6889], ["Si", 0.8447, 0.3104, 0.8958], ["Ca", 0.8181, 0.1855, 0.6443], ["Ca", 0.8346, 0.5084, 0.0471], ["Ca", 0.0821, 0.1306, 0.8407], ["O", 0.6275, 0.975, 0.2613], ["O", 0.3015, 0.4106, 0.3462], ["O", 0.517, 0.0621, 0.4364], ["Si", 0.1963, 0.7152, 0.4576], ["O", 0.3637, 0.2518, 0.6905], ["Ca", 0.6197, 0.5625, 0.3233], ["Ca", 0.5074, 0.0643, 0.0555], ["O", 0.0036, 0.4486, 0.0886], ["O", 0.6639, 0.5176, 0.1159], ["Si", 0.8354, 0.717, 0.2938], ["Si", 0.5796, 0.5825, 0.6263], ["O", 0.6095, 0.666, 0.7318], ["O", 0.1249, 0.6388, 0.078], ["Si", 0.2434, 0.4043, 0.8674], ["O", 0.7337, 0.3444, 0.5701], ["Ca", 0.063, 0.7446, 0.2388], ["Ca", 0.8366, 0.4876, 0.5139], ["O", 0.6627, 0.5726, 0.5232], ["O", 0.2945, 0.2583, 0.1861], ["O", 0.9849, 0.8254, 0.0403], ["O", 0.2084, 0.4529, 0.1488], ["O", 0.3176, 0.7895, 0.1118], ["Si", 0.0405, 0.9494, 0.0693], ["O", 0.8737, 0.6758, 0.1607], ["Ca", 0.2718, 0.9723, 0.1463], ["O", 0.8221, 0.4374, 0.8524], ["Si", 0.5253, 0.0551, 0.2983], ["O", 0.8549, 0.6703, 0.9432], ["O", 0.5732, 0.1867, 0.7619], ["Si", 0.235, 0.2633, 0.6704], ["O", 0.3158, 0.7661, 0.4768], ["O", 0.3592, 0.7399, 0.9019], ["O", 0.8326, 0.3064, 0.0361], ["Si", 0.2673, 0.2224, 0.0483], ["Ca", 0.9878, 0.2534, 0.1364], ["O", 0.6657, 0.3799, 0.3399], ["O", 0.104, 0.8105, 0.4348], ["Ca", 0.6463, 0.8478, 0.8916], ["O", 0.0988, 0.9319, 0.1955], ["Ca", 0.4916, 0.1505, 0.599], ["O", 0.1928, 0.6408, 0.3403], ["O", 0.5009, 0.8701, 0.0173], ["O", 0.9102, 0.5801, 0.6615], ["O", 0.9466, 0.0437, 0.0643], ["O", 0.8939, 0.631, 0.3869], ["Ca", 0.4587, 0.3199, 0.2947], ["Ca", 0.7974, 0.9747, 0.1959], ["Ca", 0.5389, 0.8154, 0.2448], ["Ca", 0.9802, 0.7075, 0.556], ["O", 0.9231, 0.0339, 0.7452], ["Ca", 0.1293, 0.4806, 0.4521], ["O", 0.5913, 0.2338, 0.9826], ["O", 0.742, 0.0139, 0.6293], ["Si", 0.2237, 0.355, 0.2511], ["O", 0.1527, 0.4833, 0.926], ["O", 0.1617, 0.1563, 0.6556], ["O", 0.7066, 0.7274, 0.2942], ["Si", 0.6573, 0.3114, 0.4638], ["Ca", 0.9784, 0.9481, 0.4275], ["O", 0.6548, 0.0367, 0.9234], ["O", 0.4732, 0.4719, 0.1819], ["Ca", 0.3276, 0.5935, 0.2204], ["O", 0.4923, 0.6654, 0.084], ["O", 0.905, 0.8715, 0.5866]]}, "run_times": ["r²SCAN and HSE06 on the channel in our DFT code, 2 runs (3 to 12 atoms): 24 to 45 s each on 16 vCPUs (AMD EPYC, Intel Xeon).", "melt, quench and vibrations of the glass with PET-MAD, 6 runs (113 atoms): 1,828 to 2,548 s each on 4 vCPUs (AMD EPYC).", "r²SCAN relaxation of the glass in our DFT code, 6 runs (113 atoms): 233 to 663 s each on 16 vCPUs (AMD EPYC, Intel Xeon).", "levels of the glass in our DFT code, once with HSE06 and twice with dielectric-dependent PBE0, 6 runs (113 atoms): 206 to 513 s each on 16 vCPUs (AMD EPYC, Intel Xeon).", "melt and quench of the film with PET-MAD, 16 runs (144 atoms): 1,176 to 3,022 s each on 4 vCPUs (AMD EPYC, Intel Xeon).", "relaxation of the sheet on the film with PET-MAD and D3, 16 runs (180 atoms): 320 to 656 s each on 4 vCPUs (AMD EPYC, Intel Xeon).", "r²SCAN+rVV10 relaxation of the stack in our DFT code, 16 runs (180 atoms): 82 to 363 s each on 16 vCPUs (AMD EPYC, Intel Xeon)."]}